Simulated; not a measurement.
{"formula": "Ba3WO6", "space_group": "Fm-3m", "property": "Seebeck coefficient against doping and temperature", "of": {"carriers": "electrons"}, "method": {"name": "Boltzmann equation at a constant relaxation time, on r²SCAN's bands with spin–orbit coupling", "program": "The DFT code and BoltzTraP2 26.3.1"}, "notes": ["BoltzTraP2 interpolated the bands from 134 k-points that symmetry leaves distinct, and misses further points near the edges by about 1 meV.", "Each mass is that of one parabolic band with as many electrons and the same conductivity or Seebeck coefficient.", "While one sign of carrier conducts, the coefficient depends on how the relaxation time changes with energy, and not on its length. The second set of values has scattering in proportion to the density of states, which in doped crystals missed measurements by more, nearly always falling short, and sometimes had the wrong sign.", "The highest power factor is sought among the dopings of 10¹⁷ to 10²¹ per cm³ that give the coefficient the carriers' own sign, and leave the Fermi level within 0.5 eV of the gap.", "Doping only moves the Fermi level in the static crystal's bands, which is crude at 10²¹ per cm³. Phonon drag and polarons are left out, and whether the crystal can be so doped or so heated isn't calculated.", "The remaining notes are on the crystal's structure and ground state.", "A real form can lie above another if it is made at high pressure or temperature. DFT can also misrank two forms, as r²SCAN puts rutile above anatase, and hcp Co above bcc.", "In a wide-gap oxide of Ti, V, Nb, Ta, Mo or W, the gap in r²SCAN is typically 0 to 15% below the measured edge of absorption, by our tests."], "caution": "Some of these results are doubtful; see the notes after them.", "structure": {"cell": {"a": 8.852}, "sites": [["Ba", "4a", 0, 0, 0], ["Ba", "8c", 0.25, 0.25, 0.25], ["W", "4b", 0.5, 0.5, 0.5], ["O", "24e", 0.2831, 0, 0]], "relaxed_in": "r²SCAN", "starting_structure": "a calculated one from the Materials Project"}, "values": {"net_doping_per_cm3": [1e+18, 1e+19, 1e+20, 1e+21], "seebeck_coefficient_microvolt_per_K": {"300 K": [-565, -368, -181, -54], "600 K": [-657, -459, -265, -102], "900 K": [-711, -513, -317, -138]}, "seebeck_coefficient_with_scattering_by_density_of_states_microvolt_per_K": {"300 K": [-512, -316, -138, -26], "600 K": [-602, -404, -212, -54], "900 K": [-652, -454, -258, -82]}, "conductivity_over_relaxation_time_1e18_per_ohm_m_s": {"300 K": [0.039, 0.39, 3.8, 34], "600 K": [0.036, 0.36, 3.6, 33], "900 K": [0.034, 0.34, 3.3, 30]}, "fermi_level_above_the_conduction_band_bottom_eV": {"300 K": [-0.1, -0.04, 0.03, 0.19], "600 K": [-0.27, -0.15, -0.02, 0.18], "900 K": [-0.45, -0.27, -0.09, 0.15]}, "conductivity_mass_in_electron_masses": {"300 K": [0.73, 0.73, 0.74, 0.82], "600 K": [0.77, 0.77, 0.78, 0.86], "900 K": [0.84, 0.84, 0.85, 0.94]}, "seebeck_mass_in_electron_masses": {"300 K": [1.7, 1.7, 1.8, 1.8], "600 K": [1.8, 1.8, 1.8, 1.8], "900 K": [1.8, 1.8, 1.8, 1.8]}, "highest_power_factor_over_relaxation_time_1e10_W_per_m_K2_s": {"300 K": 13, "600 K": 36, "900 K": 58}, "doping_at_that_power_factor_per_cm3": {"300 K": 2e+20, "600 K": 5e+20, "900 K": 8e+20}, "seebeck_coefficient_at_that_power_factor_microvolt_per_K": {"300 K": -131, "600 K": -139, "900 K": -156}, "gap_of_these_bands_eV": 3.13}, "ground_state": {"method": "r²SCAN", "program": "dft", "energy_above_hull_meV_per_atom": 106, "magnetic_order": "none"}, "notes_on_the_results": {"notes": ["The bands have a gap of 3.13 eV, against a gap of 3.14 eV without spin–orbit coupling.", "Within 0.3 eV of their bottom, the conduction bands have minima at X (3 valleys). Valleys with a barrier of under 15 meV between them count as one.", "The remaining notes are on the crystal's structure and ground state.", "The crystal lies 106 meV per atom above another structure of this formula, one built by analogy with a form of Sr₃WO₆, in space group P1."], "on_the_method": {"known_error": "In our only tests with gaps over 1 eV in r²SCAN, on three oxides and TiCoSb, whose gaps reach 2.2 eV, it fell short of all 14 measured coefficients, typically by a third."}}, "run_times": {"this_property": ["r²SCAN+SOC single point with band energies, 3 runs (10 atoms, 4×4×4 k-mesh): from 7 s (bands at 16 k-points) to 15 s (bands at 71 k-points) on 16 vCPUs (AMD EPYC), summing to 35 s.", "BoltzTraP2, band interpolation and Boltzmann transport (10 atoms, 12 bands, 134 irreducible k-points): 8 s on 4 vCPUs (AMD EPYC).", "BoltzTraP2, band interpolation and search for valleys (10 atoms, 12 bands, 134 irreducible k-points): 4 s on 4 vCPUs (AMD EPYC).", "Together these used 10 vCPU-minutes."]}}